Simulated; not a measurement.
{"formula": "Sr2SnO4", "space_group": "Cmce", "property": "core-level binding energy in X-ray photoemission", "of": {"line": "Sr 3d5/2"}, "method": {"name": "HSE06 without the valence electrons' spin–orbit coupling, with a core electron taken out of one atom in a supercell of 56 atoms, and the valence electrons relaxed (ΔSCF)", "program": "dft", "known_error": "In our tests without moments, this calculation in HSE06 put 15 measured lines of elements past Ti too low by 0.4 to 2.8 eV, so only differences between one element's crystals should be set against measurements."}, "notes": ["The hole leaves the supercell charged. The DFT code adds 0.59 eV for its periodic images, with the electrons' permittivity of 3.6 to 3.7 that it gives in r²SCAN.", "Counted from the valence band's top, an energy tells as much of that top as of the atom's charge, and a spectrum that is counted from the Fermi level would lie higher.", "The energies are the calculation's own, with no measured line to set their scale. In the supercell, the DFT code's search for a lower state of the electrons was off. Satellites, vibrations and surfaces are left out.", "The remaining notes are on the crystal's structure and ground state.", "The gap in r²SCAN is typically 20 to 30% too narrow, by our tests."], "structure": {"cell": {"a": 5.719, "b": 12.534, "c": 5.806}, "sites": [["Sr", "8f", 0, 0.1469, 0.4873], ["Sn", "4a", 0, 0, 0], ["O", "8e", 0.25, 0.4834, 0.25], ["O", "8f", 0, 0.1628, 0.0466]], "relaxed_in": "r²SCAN", "starting_structure": "a calculated one from the Materials Project"}, "values": {"binding_energy_from_the_valence_band_top_eV": 129.53, "counted_from": "the valence band's top"}, "ground_state": {"method": "r²SCAN", "program": "dft", "energy_above_hull_meV_per_atom": 0, "magnetic_order": "none"}, "notes_on_the_results": {"notes": ["The same calculation in plain r²SCAN gives 131.59 eV. Part of that difference is the core's own, and alike in all of the element's crystals."]}, "run_times": {"this_property": ["HSE06 single point (14 atoms, 36 k-points): 17 s on 16 vCPUs (Intel Xeon).", "r²SCAN DFPT permittivity and Born charges with their ground state (14 atoms, 48 k-points, further k-points of its own for the field's response): 11 s on 16 vCPUs (AMD EPYC).", "pydefect, image-charge correction: 2 s on 4 vCPUs (AMD EPYC).", "HSE06 ΔSCF core-level binding energy from a ground state and a spin-polarised core-hole run (56 atoms, 9 k-points): 12 min on 32 vCPUs (AMD EPYC).", "r²SCAN single point (14 atoms, 36 k-points): 5 s on 4 vCPUs (AMD EPYC).", "r²SCAN ΔSCF core-level binding energy from a ground state and a spin-polarised core-hole run (56 atoms, 9 k-points): 64 s on 16 vCPUs (AMD EPYC).", "Together these used 6.8 vCPU-hours."]}}